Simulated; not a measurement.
{"material": "AuSn with Pt on 4 of 10 Au sites", "family": "alloyed compounds of solder joints and wire bonds", "design": {"compound": "AuSn", "pad_additive": "Pt", "pad_percent": 40, "solder_additive": "none", "solder_percent": 40}, "formula": "Au3Pt2Sn5", "started_from": "a measured structure of the plain compound (Zeitschrift für Physikalische Chemie, Abteilung B: Chemie der Elementarprozesse, Aufbau der Materie 14, 91, 1931; Crystallography Open Database 1510301)", "space_group_of_that_start": "P6_3/mmc", "method": "r²SCAN, at 0 K, with the cell and atoms relaxed and without spin–orbit coupling", "check_against_measurements": {"summary": "For plain compounds the change of volume passed its check against diffraction, where differences between two missed by 1.6 percentage points (root mean square, 106 crystals), or 2.1 for those of Fe and Co (19). So did an additive's effect on it in alloys without Fe or Co, missing by 0.8 in 10 series. The heat was compared with calorimetry on 52 crystals, and on 11 additions, whose effects it missed by 3.7 kJ for each mole of atoms, against a bar of 2.5, and the energy above rivals is unchecked.", "properties": {"change of volume": {"bar": "missed, with an error in an additive's effect of 1.01 percentage points in alloys with Fe or Co, the only ones that missed, against a bar of 1 and 1.7 for predicting no change", "least_change_taken_as_resolved": "2.2 percentage points"}, "heat of reaction": {"bar": "missed, with an error in a change of 11 kJ for each mole of atoms, against a bar of 8 and 27 for predicting no change", "least_change_taken_as_resolved": "11.1 kJ/mol of atoms"}}}, "warnings": "The compound is in the lowest of the ordered structures that were tried, which isn't always the one that is known, and it may form only when hot or under pressure. Most measured compounds of Cu, Ni, Fe and Co give out more heat than is calculated, so a positive heat needn't mean that one doesn't form. The rivals are the elements and a list of binary compounds, calculated in the same way, with no solid solutions or ternary compounds. Phonons aren't tested.", "volume_change_on_forming_from_the_solid_elements_percent": -1.61, "heat_of_formation_kJ_per_mole_of_atoms": -36.05, "energy_above_its_rivals_kJ_per_mole_of_atoms": 0.95, "rivals_lowest_mixture_by_shares_of_the_atoms": {"AuSn": 0.6, "PtSn": 0.4}, "largest_move_of_an_atom_on_relaxing_angstrom": 0.14, "largest_strain_of_the_cells_shape_percent": 2.5, "passes_the_test_of_stability": true, "test_of_stability": "On relaxing, no atom moves by over 0.6 Å and the cell's shape strains by at most 12%. The crystal also lies at most 5 kJ for each mole of atoms above its rivals, or, if the compound without additives already lies above its own rivals, at most 5 kJ more than that.", "volume_cubic_angstrom_per_atom": 21.746, "density_g_per_cm3": 12.024, "structure_before_relaxing": {"cell_angstrom": [[6.965, 0.0, 0.0], [-0.0, 7.4357, 0.0], [-0.3499, -3.7179, 8.4514]], "symbols": ["Au", "Au", "Sn", "Sn", "Au", "Pt", "Sn", "Sn", "Au", "Pt", "Sn", "Sn", "Au", "Pt", "Sn", "Sn", "Au", "Pt", "Sn", "Sn"], "fractional_positions": [[0.8, 0.4, 0.8], [0.5, 0.5, 0.0], [0.45, 0.18333, 0.7], [0.15, 0.61667, 0.9], [0.6, 0.8, 0.6], [0.3, 0.9, 0.8], [0.25, 0.58333, 0.5], [0.95, 0.01667, 0.7], [0.0, 0.0, 0.0], [0.7, 0.1, 0.2], [0.65, 0.78333, 0.9], [0.35, 0.21667, 0.1], [0.4, 0.2, 0.4], [0.1, 0.3, 0.6], [0.05, 0.98333, 0.3], [0.75, 0.41667, 0.5], [0.2, 0.6, 0.2], [0.9, 0.7, 0.4], [0.85, 0.38333, 0.1], [0.55, 0.81667, 0.3]]}, "structure_after_relaxing": {"cell_angstrom": [[7.0298, -0.0014, -0.1289], [-0.0018, 7.3311, 0.002], [-0.5081, -3.6634, 8.4474]], "symbols": ["Au", "Au", "Sn", "Sn", "Au", "Pt", "Sn", "Sn", "Au", "Pt", "Sn", "Sn", "Au", "Pt", "Sn", "Sn", "Au", "Pt", "Sn", "Sn"], "fractional_positions": [[0.79606, 0.39529, 0.79744], [0.5, 0.5, 0.0], [0.43754, 0.17762, 0.70005], [0.1515, 0.61428, 0.89019], [0.60016, 0.7943, 0.59933], [0.30061, 0.90047, 0.80064], [0.23421, 0.58922, 0.50988], [0.96391, 0.01164, 0.69082], [0.0, 0.0, 0.0], [0.69939, 0.09953, 0.19936], [0.64193, 0.79218, 0.90565], [0.35807, 0.20782, 0.09435], [0.39984, 0.2057, 0.40067], [0.10197, 0.2996, 0.60071], [0.03609, 0.98836, 0.30918], [0.76579, 0.41078, 0.49012], [0.20394, 0.60471, 0.20256], [0.89803, 0.7004, 0.39929], [0.8485, 0.38572, 0.10981], [0.56246, 0.82238, 0.29995]]}, "additives_sites": "One ordered arrangement, the lowest that the learned potential PET-MAD found on relaxing candidates. It also gave the starting volume.", "unused_percentage": "Where the design's additive is \"none\", nothing is added, and the percentage beside it has no effect.", "run_times": ["search of arrangements with the learned potential PET-MAD (20 atoms): 69 s on 16 vCPUs (AMD EPYC).", "r²SCAN relaxation of the cell, 2 runs (20 atoms): 140 to 1,052 s each on 16 vCPUs (AMD EPYC, Intel Xeon).", "r²SCAN bands in the DFT code (20 atoms): 302 s on 16 vCPUs (Intel Xeon)."]}